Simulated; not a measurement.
{"formula": "Na3Y3ThTe8", "space_group": "R-3m", "property": "electric field gradients and quadrupole couplings", "method": {"name": "r²SCAN+rVV10", "program": "dft", "known_error": "In our tests on 74 crystals, 83 quadrupole couplings of various elements lay typically 10% from the measured ones, and within 25% four times in five, though small ones can be far off."}, "notes": ["The gradients are for atoms at rest. Vzz is the tensor's principal value of largest size. A coupling is the size of eQVzz/h, for the isotope's tabulated quadrupole moment Q (Stone, IAEA, INDC(NDS)-0833, 2021). A site's number counts its element's sites in the structure's order.", "Spin–orbit coupling is left out, which can move the gradients at and beside Th and Te. In our tests it moved some heavy elements' by next to nothing, and Bi's in Bi₂Se₃ by over half.", "We haven't compared a gradient at Th with measurement, so the known error doesn't cover it.", "The remaining notes are on the crystal's structure and ground state.", "The gap in r²SCAN+rVV10 is typically 20 to 30% too narrow, by our tests.", "With spin–orbit coupling a gap in r²SCAN+rVV10 is usually too narrow, so it needn't be nearer the real one than the gap without."], "values": {"sites": {"Na": {"Vzz_1e21_V_per_m2": -0.037, "asymmetry": 0.47, "Vzz_axis": "at 29° to its shortest bond (to Te)", "isotope": "23Na", "quadrupole_coupling_size_MHz": 0.093, "highest_NQR_line_MHz": 0.048}, "Y": {"Vzz_1e21_V_per_m2": -0.35, "asymmetry": 0.75}, "Th": {"Vzz_1e21_V_per_m2": 2.51, "asymmetry": 0.0, "isotope": "229Th", "quadrupole_coupling_size_MHz": 189, "highest_NQR_line_MHz": 56.6}, "Te1": {"Vzz_1e21_V_per_m2": -0.39, "asymmetry": 0.0}, "Te2": {"Vzz_1e21_V_per_m2": -5.57, "asymmetry": 0.04}}}, "structure": {"cell": {"a": 8.821, "c": 22.218}, "sites": [["Na", "9d", 0.5, 0, 0.5], ["Y", "9e", 0.5, 0, 0], ["Th", "3a", 0, 0, 0], ["Te", "6c", 0, 0, 0.2546], ["Te", "18h", 0.1633, 0.8367, 0.587]], "relaxed_in": "r²SCAN+rVV10", "starting_structure": "a calculated one from the Alexandria database"}, "ground_state": {"method": "r²SCAN+rVV10", "program": "dft", "energy_above_hull_meV_per_atom": 19, "magnetic_order": "none"}, "run_times": {"this_property": ["r²SCAN+rVV10 single point with electric field gradients (15 atoms, 108 k-points): 12 s on 16 vCPUs (Intel Xeon)."]}}